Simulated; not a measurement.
{"formula": "KS3", "space_group": "P2_1/c", "property": "Bader charges", "method": {"name": "r²SCAN+rVV10, with Bader's analysis of the density", "program": "our DFT code", "known_error": "In our tests on over 100 crystals, our DFT code's and VASP's mean charges of an element differed by 0.01 e in the median, and by about 0.3 e at most, in perchlorates, where our DFT code's match a calculation with all the electrons."}, "notes": ["Sites are numbered by element in the order of the structure's list, and are given only where an element's atoms differ by 0.05 e or more.", "A Bader charge is not an oxidation state: in a salt it's usually smaller, and in an alloy it also counts how the atoms share the space.", "Our own script averages the atoms' charges, and gives any maximum of the density on a bond between two like atoms of a non-metal or metalloid to those atoms.", "The remaining notes are on the crystal's structure and ground state.", "The gap in r²SCAN+rVV10 is typically 20 to 30% too narrow, by our tests."], "structure": {"cell": {"a": 6.413, "b": 11.754, "c": 11.773, "beta": 106.44}, "sites": [["K", "4e", 0.2016, 0.1132, 0.4147], ["K", "4e", 0.2842, 0.6396, 0.4757], ["S", "4e", 0.0246, 0.0838, 0.838], ["S", "4e", 0.1121, 0.1816, 0.7168], ["S", "4e", 0.206, 0.1248, 0.0062], ["S", "4e", 0.2804, 0.6116, 0.0627], ["S", "4e", 0.431, 0.549, 0.2274], ["S", "4e", 0.4422, 0.1231, 0.7238]], "relaxed_in": "r²SCAN+rVV10", "starting_structure": "a calculated one from the Materials Project"}, "values": {"mean_charges_e": {"K": 0.83, "S": -0.28}, "charges_of_unlike_sites_e": {"S1": -0.1, "S2": -0.17, "S3": -0.57, "S4": -0.6, "S5": -0.09, "S6": -0.13}, "mean_basin_volumes_Å3": {"K": 21.2, "S": 28.4}}, "ground_state": {"method": "r²SCAN+rVV10", "program": "our DFT code", "energy_above_hull_meV_per_atom": 1, "magnetic_order": "none"}, "run_times": {"this_property": ["Our DFT code, r²SCAN+rVV10 single point with Bader charges (32 atoms, 48 k-points): 28 s on 16 vCPUs (AMD EPYC)."]}}